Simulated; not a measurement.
{"formula": "Tl3CePu2S6", "space_group": "C2/m", "property": "band gap", "method": {"name": "HSE06, without phonons or spin–orbit coupling", "program": "dft", "known_error": "We have no test on such magnets, and in our tests on four magnetic dioxides of actinides HSE06 missed the measured gap by 0.3 eV on average."}, "notes": ["Spin–orbit coupling, which is left out, splits a partly filled f shell, and may change this gap markedly.", "Coordinates of k are in the reciprocal axes of the conventional cell.", "The remaining notes are on the crystal's structure and ground state.", "r²SCAN leaves the 4f electron of trivalent Ce at the Fermi level, which can make an insulator a metal. A partly filled 4f shell has several states in r²SCAN, and a calculation can end in one that is up to 0.1 eV per atom above the lowest.", "A partly filled 5f shell has several states in r²SCAN, and a calculation can end in one that is up to 0.1 eV per atom above the lowest, with another gap and another ranking of the magnetic orders.", "r²SCAN puts the filled 5f levels of plutonium too high and the empty ones too low, so the real gap may be much wider than r²SCAN's.", "r²SCAN+rVV10 can choose the wrong magnetic order, or give one to a crystal that really has none."], "caution": "The crystal's structure or ground state is in some doubt; see the notes after the results.", "structure": {"cell": {"a": 7.14, "b": 12.47, "c": 7.749, "beta": 108.1}, "sites": [["Tl", "2a", 0, 0, 0], ["Tl", "4g", 0, 0.3337, 0], ["Ce", "2d", 0, 0.5, 0.5], ["Pu", "4h", 0, 0.1667, 0.5], ["S", "4i", 0.2283, 0, 0.7022], ["S", "8j", 0.2372, 0.331, 0.7038]], "relaxed_in": "r²SCAN+rVV10", "starting_structure": "a calculated one from the Alexandria database"}, "values": {"band_gap_eV": 2.33, "gap_type": "direct", "valence_top_at": "zone-boundary point k = (0, 0, 0.5)", "conduction_bottom_at": "zone-boundary point k = (0, 0, 0.5)", "least_direct_gap_eV": 2.33, "band_gap_with_spin_orbit_eV": null}, "ground_state": {"method": "r²SCAN+rVV10", "program": "dft", "energy_above_hull_meV_per_atom": 0, "band_gap_eV": 0.2, "band_gap_with_spin_orbit_eV": 0.25, "magnetic_order": "ferromagnetic", "kind_of_order_is_decided_in_this_method": false}, "notes_on_the_results": {"notes": ["Both edges belong to the majority spin.", "HSE06 with spin–orbit coupling isn't set up here for magnets. The change that the coupling makes in r²SCAN+rVV10 would leave a gap of 2.38 eV, but what it does to this partly filled shell there needn't hold in HSE06.", "The remaining notes are on the crystal's structure and ground state.", "The ground state's moments on plutonium are the spins alone, without the orbital moments that spin–orbit coupling brings. The real moments on plutonium, and their order, may be quite different, or they may vanish.", "The magnetic order is undecided, since the states that were compared may fill their orbitals differently."]}, "run_times": {"this_property": ["HSE06 single point with band energies, 2 runs (12 atoms, 3×3×3 k-mesh, bands at 6 k-points, spin-polarised): 8.5 to 26 min each on 16 vCPUs (Intel Xeon).", "PBEsol+U single point, 2 runs (12 atoms, 8 k-points, spin-polarised): 26 s to 3.4 min each on 4 vCPUs (Intel Xeon).", "PBEsol+U search for the lowest filling of the orbitals (12 atoms, 8 k-points, spin-polarised, light settings): 3.0 min on 4 vCPUs (Intel Xeon).", "Together these used 9.7 vCPU-hours."]}}